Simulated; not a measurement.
{"formula": "Fr2Tl3Br5", "space_group": "C2/m", "property": "electric field gradients and quadrupole couplings", "method": {"name": "r²SCAN+rVV10", "program": "dft", "known_error": "In our tests on 74 crystals, 83 quadrupole couplings of various elements lay typically 10% from the measured ones, and within 25% four times in five, though small ones can be far off."}, "notes": ["The gradients are for atoms at rest. Vzz is the tensor's principal value of largest size. A coupling is the size of eQVzz/h, for the isotope's tabulated quadrupole moment Q (Stone, IAEA, INDC(NDS)-0833, 2021). A site's number counts its element's sites in the structure's order.", "Spin–orbit coupling is left out, which can move the gradients at and beside Tl. In our tests it moved some heavy elements' by next to nothing, and Bi's in Bi₂Se₃ by over half.", "The remaining notes are on the crystal's structure and ground state.", "Nearly all the compounds of Fr from which the hull is built are copies of like elements' compounds, so a missing competing phase is likelier than usual.", "Without spin–orbit coupling, the gap in r²SCAN+rVV10 of a halide of Tl or Pb is typically about 10% too narrow.", "With spin–orbit coupling a gap in r²SCAN+rVV10 is usually too narrow, so it needn't be nearer the real one than the gap without."], "caution": "Some of these results are doubtful; see the notes after them.", "values": {"sites": {"Fr": {"Vzz_1e21_V_per_m2": -2.94, "asymmetry": 0.87}, "Tl1": {"Vzz_1e21_V_per_m2": 1.06, "asymmetry": 0.66}, "Tl2": {"Vzz_1e21_V_per_m2": 7.73, "asymmetry": 0.63}, "Br1": {"Vzz_1e21_V_per_m2": 6.39, "asymmetry": 0.46, "Vzz_axis": "towards a neighbouring Tl", "isotope": "79Br", "quadrupole_coupling_size_MHz": 47.7, "highest_NQR_line_MHz": 24.7}, "Br2": {"Vzz_1e21_V_per_m2": 0.58, "asymmetry": 0.42, "Vzz_axis": "towards a neighbouring Tl", "isotope": "79Br", "quadrupole_coupling_size_MHz": 4.3, "highest_NQR_line_MHz": 2.21}, "Br3": {"Vzz_1e21_V_per_m2": 2.11, "asymmetry": 0.43, "Vzz_axis": "at 35° to its shortest bond (to Tl)", "isotope": "79Br", "quadrupole_coupling_size_MHz": 15.7, "highest_NQR_line_MHz": 8.11}}}, "structure": {"cell": {"a": 17.574, "b": 4.709, "c": 12.447, "beta": 126.47}, "sites": [["Fr", "4i", 0.1681, 0, 0.7667], ["Tl", "2a", 0, 0, 0], ["Tl", "4i", 0.3862, 0, 0.6286], ["Br", "2d", 0, 0.5, 0.5], ["Br", "4i", 0.203, 0, 0.3045], ["Br", "4i", 0.4085, 0, 0.0821]], "relaxed_in": "r²SCAN+rVV10", "starting_structure": "a guess, made by putting other elements into another crystal's structure, with its cell estimated from like compounds, by learned potentials and a fit to DFT's volumes"}, "ground_state": {"method": "r²SCAN+rVV10", "program": "dft", "energy_above_hull_meV_per_atom": 55, "magnetic_order": "none"}, "notes_on_the_results": {"notes": ["By Löwdin's projections, Br1's p orbital along the axis of Vzz holds 1.77 electrons, and the two across it 1.92 each on average; Br2's p orbital along the axis of Vzz holds 1.80 electrons, and the two across it 1.83 each on average; Br3's p orbital along the axis of Vzz holds 1.84 electrons, and the two across it 1.86 each on average. These counts move charge from anions to cations, so they compare only between sites with like neighbours, and to about 0.03 electron. In our tests an imbalance of under 0.2 electron followed the gradient poorly.", "We haven't compared a gradient at Fr, Tl1 and Tl2 with measurement, so the known error doesn't cover it.", "Where the asymmetry is near 1, Vzz's sign and axis say little."]}, "run_times": {"this_property": ["r²SCAN+rVV10 single point with electric field gradients (10 atoms, 108 k-points): 11 s on 16 vCPUs (Intel Xeon).", "r²SCAN+rVV10 single point (10 atoms, 108 k-points): 15 s on 16 vCPUs (Intel Xeon).", "Together these used 6.9 vCPU-minutes."]}}